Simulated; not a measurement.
{"formula": "Ti4RhPd", "space_group": "P4/mmm", "property": "relaxed structure and formation energy", "method": {"name": "r²SCAN", "program": "dft", "known_error": "On alloys and other crystals with few anions or none in our tests, it missed measured formation enthalpies by 0.05 eV per atom and volumes by 1.5% on average. Its competing phases and elements may have used any of our builds. Put on one zero, their energies agreed within 0.13 meV per atom in nine of ten, but about one magnetic run in fifty ended in another state."}, "notes": ["A learned potential took the relaxation's first steps, and DFT finished it. No distortion of lower symmetry was looked for, except any that an order of spins or orbitals brings, so the crystal may be unstable against one.", "The hull is built from a list of measured and predicted phases of these elements, in the same method. Most of those were relaxed by a learned potential and then loosely by DFT, which in a few left the potential's cell as it was.", "In our tests the cohesive energies of 22 transition metals missed by 0.4 eV per atom on average, and a compound carries its elements' errors in proportion.", "The states at the Fermi level are averaged over about 0.1 eV.", "A label such as Ti1 counts that element's sites, in the structure's order.", "The formation energy is relative to ω-Ti (lower in r²SCAN than its usual form), fcc Rh and fcc Pd (ferromagnetic in r²SCAN, unlike the real metal; the moments lower that metal by about 10 meV per Pd atom).", "Our list of phases has no other structure of this formula, so none was compared."], "values": {"formation_energy_eV_per_atom": -0.554, "energy_above_hull_meV_per_atom": 6, "cohesive_energy_eV_per_atom": 5.27, "band_gap_eV": 0.0, "states_at_fermi_level_per_eV_per_atom": 0.6, "unenhanced_sommerfeld_coefficient_mJ_per_K2_per_mol_of_atoms": 1.42, "density_g_per_cm3": 7.13, "volume_Å3_per_atom": 15.57, "magnetic_order": "none", "dimensions_of_bonding": 3, "is_polar": false, "nearest_neighbours_Å": {"Ti–Rh": 2.68, "Ti–Pd": 2.73}, "neighbours": {"Ti1": "4 Pd at 2.73 Å, 9 Ti (4 at 2.77, 4 at 3.06 and 1 at 3.32 Å) and 1 Rh at 3.31 Å", "Ti2": "4 Rh at 2.68 Å and 9 Ti (4 at 2.77, 4 at 3.06 and 1 at 3.17 Å)", "Rh": "10 Ti (8 at 2.68 and 2 at 3.31 Å) and 4 Rh at 3.06 Å", "Pd": "8 Ti at 2.73 Å and 4 Pd at 3.06 Å"}, "lowest_mixture_of_other_formulas": [{"formula": "Ti2Pd", "space_group": "I4/mmm", "share_of_atoms": 0.5, "formation_energy_eV_per_atom": -0.453, "structure_is_from": "the Materials Project"}, {"formula": "Ti2Rh", "space_group": "I4/mmm", "share_of_atoms": 0.5, "formation_energy_eV_per_atom": -0.667, "structure_is_from": "the Materials Project"}], "energy_above_that_mixture_meV_per_atom": 6}, "structure": {"cell": {"a": 3.064, "c": 9.951}, "sites": [["Ti", "2g", 0, 0, 0.3331], ["Ti", "2h", 0.5, 0.5, 0.159], ["Rh", "1a", 0, 0, 0], ["Pd", "1d", 0.5, 0.5, 0.5]], "relaxed_in": "r²SCAN", "before_relaxation": {"source": "a calculated one from the Open Quantum Materials Database", "space_group": "P4/mmm", "cell": {"a": 3.076, "c": 9.908}, "sites": [["Ti", "2g", 0, 0, 0.3317], ["Ti", "2h", 0.5, 0.5, 0.1603], ["Rh", "1a", 0, 0, 0], ["Pd", "1d", 0.5, 0.5, 0.5]]}}, "notes_on_the_results": {"notes": ["The relaxed crystal is itself among the listed phases, one from OQMD.", "No lower state came from starting with parallel or opposed spins."]}, "run_times": {"relaxation_and_ground_state": ["The learned potential PET-MAD, first guess at the structure, which DFT may not use (6 atoms): 14 s on 4 vCPUs (AMD EPYC).", "r²SCAN single point, 13 runs: from 7 s (6 atoms, 384 k-points, light settings) to 37 s (12 atoms, 192 k-points, spin-polarised, light settings) on 4 vCPUs (AMD EPYC), summing to 3.4 min.", "r²SCAN relaxation (6 atoms, 392 k-points, 6 steps): 17 s on 4 vCPUs (AMD EPYC).", "r²SCAN single point with band energies (6 atoms, 486 k-points, bands at 234 k-points): 17 s on 4 vCPUs (AMD EPYC).", "Together these used 17 vCPU-minutes."]}}